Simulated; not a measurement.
{"material": "amorphous SiO₂/largely crystalline HfO₂ with an oxide layer of 50% Ba and 50% Pa", "family": "dipole layers between amorphous silica and largely crystalline hafnia", "design": {"dopant": "Ba", "codopant": "Pa", "share": 50}, "added_cations_1e14_per_cm2": {"Ba": 3.63, "Pa": 3.63}, "method": "Learned potentials made this structure. NEP89 quenched the two films, and PET-MAD relaxed them, and then, with every mass set to 25 u, melted the middle of the stack at 5000 K, held it at 3200 K for 4.5 ps, cooled it to 1400 K in 9 ps and then to 100 K, and relaxed it. r²SCAN at 500 eV (PAW, Γ point, dipole correction) then relaxed it for up to 12 steps, towards 0.12 eV/Å. Atoms tagged 0 stayed where the potentials put them, and those tagged 2 moved as one body. The undoped stacks' and crystalline oxides' values were calculated beforehand in the DFT code, with the same PAW files. A threshold shift is the vacuum step of a blank, which is the same stack with a layer of HfO₂, less this stack's.", "check_against_measurements": "This method missed its check: for six elements, differences between mean shifts were 0.32 V off, where 0.25 was allowed and predicting no change gives 0.44. That supports a large change's direction, and not its size. The other quantities are unchecked. No measured shift was compared for Ba. No measured shift was compared for Pa.", "limits": "There is no silicon channel, gate metal or fixed charge, and the layer was put at the interface by hand. The potentials have no explicit long-range electrostatics. PET-MAD's energies favour large dipoles more than r²SCAN's do, so it probably exaggerates differences between layers. The slab's free faces can set its gap. The melt's height is fixed by an assumed volume for each oxide, which the added thickness mostly repeats.", "note": "This is one small glass. Its step scatters from glass to glass by 0.6 to 1.2 V, depending on the layer, so only the mean of many is a prediction. A state's shares are as the DFT code divides it among the atoms, and another division would give other shares.", "zero_of_the_shifts": "The blank only adds HfO₂ to HfO₂, which should shift nothing, yet its vacuum step lies 0.26 ± 0.05 V from that of the stack with no layer, for an unknown cause. So the zero of these shifts is unsure by about that much, and those from the blank were mostly more negative than the measured ones.", "threshold_shift_of_all_cells_V": {"mean": -0.665, "standard_error": 0.073, "cells": 128, "mean_from_the_stack_with_no_layer": -0.401}, "r2SCAN": {"vacuum_step_hafnia_less_silica_eV": -2.01, "slab_gap_eV": 2.76, "highest_filled_state_shares": {"O": 0.92, "Si": 0.04, "Hf": 0.0, "Pa": 0.0, "Ba": 0.04}, "lowest_empty_state_shares": {"O": 0.1, "Si": 0.0, "Hf": 0.01, "Pa": 0.89, "Ba": 0.0}, "threshold_shift_V": 0.153, "largest_force_left_eV_per_angstrom": 0.091, "dopants": {"Ba": {"effective_coordination_number": 5.74, "oxygen_bond_angstrom": 2.726, "share_of_its_oxygens_on_Si": 0.61, "share_of_its_oxygens_on_Hf": 0.26}, "Pa": {"effective_coordination_number": 5.18, "oxygen_bond_angstrom": 2.18, "share_of_its_oxygens_on_Si": 0.2, "share_of_its_oxygens_on_Hf": 0.65}}, "Si_O_Si_bridges": 44, "oxygens_on_one_Si": 9, "O_O_bonds": 0}, "structure_from_the_learned_potentials": {"cell_angstrom": [10.5, 10.5, 30.0], "elements": "O O Si O Si O O O O O Si Si O O O O O O O Si O O Si O O O O O Si O O O O Si O Si O Si O O Si O O O Si O O O Si O Si Si Si Si Si O O O O O O O O O Si Si Si Si O Si O Si Hf O O O Hf Hf O O O O O O Hf Hf O O O O O O O O O O O O O O O Hf Hf O O Hf Hf O O Hf Hf O O O Hf O O Hf Hf Hf O Hf O O O O O Hf O O Hf Hf O Hf O O O O Hf Hf O O Hf Hf Pa Ba Pa Ba O O O O Ba O O Pa O O Pa O Ba O O O O O", "tags": "0001001101111000001110110011010100000101011001001011111111001111100000001122122121212221211112212222221121111222212211221121211222112111121211121111111111111111111111", "positions_angstrom": [[3.497, 2.172, 6.328], [4.709, 10.22, 8.655], [0.591, 2.062, 8.69], [7.361, 2.505, 9.367], [2.102, 1.363, 6.338], [1.678, 7.81, 5.23], [0.749, 2.21, 10.286], [2.814, 3.517, 11.251], [9.574, 1.588, 8.346], [8.659, 0.473, 10.512], [6.86, 3.968, 9.771], [8.534, 5.746, 11.587], [5.584, 4.02, 10.7], [1.025, 2.388, 5.672], [9.637, 4.157, 6.421], [4.038, 8.484, 5.882], [7.383, 0.137, 8.297], [5.687, 0.768, 6.488], [5.197, 7.918, 10.567], [4.274, 4.263, 11.634], [9.617, 6.554, 10.611], [10.448, 8.305, 8.963], [4.502, 1.016, 9.636], [8.092, 4.532, 10.643], [1.365, 6.654, 7.61], [8.922, 6.267, 8.041], [7.759, 8.038, 9.628], [2.392, 7.776, 9.892], [2.509, 8.99, 5.988], [7.099, 9.321, 11.868], [2.26, 10.498, 5.462], [2.99, 1.107, 10.104], [4.19, 7.248, 8.258], [8.236, 1.189, 9.165], [9.948, 6.637, 5.695], [6.011, 10.142, 7.629], [7.526, 5.428, 6.001], [3.945, 7.102, 9.849], [5.747, 3.474, 6.402], [4.311, 4.174, 15.226], [4.978, 2.168, 6.942], [1.969, 4.991, 14.363], [7.247, 6.749, 11.848], [4.911, 2.234, 8.585], [9.001, 5.64, 6.549], [4.797, 2.941, 12.696], [5.216, 6.1, 6.362], [1.629, 1.094, 7.886], [9.723, 0.175, 14.31], [0.963, 3.523, 8.049], [3.521, 5.39, 14.436], [9.174, 7.323, 9.239], [5.587, 1.544, 12.568], [2.132, 1.998, 11.158], [6.768, 8.032, 10.941], [3.753, 5.665, 10.496], [4.08, 5.348, 12.872], [10.326, 9.329, 15.074], [6.573, 4.87, 8.455], [2.074, 9.091, 7.54], [5.181, 0.767, 13.968], [5.336, 0.942, 11.029], [9.403, 10.284, 12.778], [1.938, 1.344, 12.556], [8.06, 0.15, 11.954], [6.244, 4.941, 6.848], [4.938, 7.596, 6.89], [1.471, 7.997, 8.536], [6.199, 8.6, 7.162], [1.042, 6.544, 6.011], [1.518, 5.007, 5.728], [0.704, 3.779, 6.447], [9.814, 8.855, 20.653], [4.59, 4.73, 21.0], [6.324, 6.378, 22.955], [9.824, 3.855, 22.765], [6.529, 3.812, 20.668], [8.073, 5.263, 23.247], [8.069, 9.142, 24.701], [8.006, 10.207, 21.113], [6.323, 3.854, 22.763], [8.107, 5.032, 21.125], [2.823, 6.378, 22.957], [9.768, 10.371, 19.345], [4.573, 5.264, 23.247], [1.072, 0.015, 23.233], [8.076, 6.703, 24.767], [8.115, 2.537, 20.946], [9.822, 1.135, 22.947], [2.824, 7.492, 19.122], [4.602, 7.656, 20.945], [1.011, 2.545, 20.897], [2.641, 4.994, 19.205], [4.57, 9.143, 24.705], [4.573, 6.702, 24.77], [1.044, 5.05, 21.142], [6.32, 9.106, 22.752], [4.571, 3.889, 24.716], [9.823, 6.38, 22.945], [4.571, 1.447, 24.762], [9.823, 9.109, 22.75], [6.324, 7.853, 24.338], [5.083, 7.603, 16.514], [4.562, 10.239, 20.969], [2.823, 9.104, 22.751], [4.454, 6.234, 19.435], [9.787, 3.751, 20.601], [6.416, 4.97, 18.966], [4.915, 1.754, 17.03], [1.072, 5.263, 23.246], [9.823, 7.851, 24.332], [1.074, 3.889, 24.718], [1.072, 1.447, 24.764], [9.797, 2.396, 19.055], [2.823, 7.852, 24.338], [2.822, 1.13, 22.946], [9.93, 5.201, 19.122], [4.551, 0.728, 18.77], [9.823, 2.596, 24.345], [6.322, 2.596, 24.343], [8.082, 7.784, 20.249], [1.152, 1.088, 19.456], [8.071, 3.889, 24.72], [6.189, 8.718, 15.214], [2.821, 3.854, 22.762], [5.862, 7.604, 18.695], [1.031, 7.733, 20.983], [4.571, 0.014, 23.231], [1.068, 6.702, 24.767], [6.322, 1.13, 22.949], [7.95, 1.104, 19.512], [2.676, 3.68, 20.672], [8.072, 1.447, 24.766], [2.865, 8.924, 20.622], [1.119, 10.272, 21.076], [6.035, 2.223, 19.49], [10.304, 7.868, 18.71], [1.071, 9.142, 24.704], [1.105, 6.381, 19.508], [8.072, 0.017, 23.232], [4.339, 5.788, 17.46], [8.155, 0.868, 17.472], [6.253, 8.858, 20.531], [2.822, 2.596, 24.341], [9.789, 9.862, 17.138], [2.684, 2.002, 14.701], [8.23, 6.627, 18.286], [8.319, 7.308, 14.552], [7.156, 3.213, 16.09], [10.484, 1.475, 14.787], [9.298, 5.463, 12.93], [2.735, 10.21, 19.052], [9.68, 3.254, 16.461], [7.24, 1.413, 12.563], [9.138, 5.91, 16.713], [5.655, 4.174, 16.869], [8.2, 0.178, 14.993], [3.934, 6.84, 15.064], [6.249, 0.208, 15.885], [4.738, 9.673, 17.088], [1.322, 5.618, 11.972], [6.595, 6.227, 16.366], [6.374, 10.246, 19.083], [3.088, 2.158, 19.424], [0.801, 0.749, 17.418], [8.206, 8.54, 17.12]]}, "structure_after_r2SCAN": {"cell_angstrom": [10.5, 10.5, 30.0], "elements": "O O Si O Si O O O O O Si Si O O O O O O O Si O O Si O O O O O Si O O O O Si O Si O Si O O Si O O O Si O O O Si O Si Si Si Si Si O O O O O O O O O Si Si Si Si O Si O Si Hf O O O Hf Hf O O O O O O Hf Hf O O O O O O O O O O O O O O O Hf Hf O O Hf Hf O O Hf Hf O O O Hf O O Hf Hf Hf O Hf O O O O O Hf O O Hf Hf O Hf O O O O Hf Hf O O Hf Hf Pa Ba Pa Ba O O O O Ba O O Pa O O Pa O Ba O O O O O", "tags": "0001001101111000001110110011010100000101011001001011111111001111100000001122122121212221211112212222221121111222212211221121211222112111121211121111111111111111111111", "positions_angstrom": [[3.497, 2.172, 6.328], [4.709, 10.22, 8.655], [0.591, 2.062, 8.69], [7.358, 2.504, 9.378], [2.102, 1.363, 6.338], [1.678, 7.81, 5.23], [0.742, 2.207, 10.285], [2.792, 3.525, 11.265], [9.574, 1.588, 8.346], [8.657, 0.489, 10.532], [6.851, 3.967, 9.775], [8.544, 5.747, 11.587], [5.563, 4.015, 10.694], [1.025, 2.388, 5.672], [9.637, 4.157, 6.421], [4.038, 8.484, 5.882], [7.383, 0.137, 8.297], [5.687, 0.768, 6.488], [5.193, 7.899, 10.562], [4.26, 4.246, 11.639], [9.626, 6.539, 10.607], [10.448, 8.305, 8.963], [4.504, 1.016, 9.635], [8.074, 4.53, 10.665], [1.365, 6.654, 7.61], [8.922, 6.267, 8.041], [7.765, 8.03, 9.627], [2.388, 7.765, 9.888], [2.509, 8.99, 5.988], [7.047, 9.326, 11.836], [2.26, 10.498, 5.462], [3.0, 1.12, 10.119], [4.19, 7.248, 8.258], [8.236, 1.189, 9.165], [9.948, 6.637, 5.695], [6.011, 10.142, 7.629], [7.526, 5.428, 6.001], [3.936, 7.098, 9.847], [5.747, 3.474, 6.402], [4.372, 4.073, 15.261], [4.978, 2.168, 6.942], [2.005, 4.746, 14.377], [7.256, 6.754, 11.85], [4.911, 2.234, 8.585], [9.001, 5.64, 6.549], [4.782, 2.897, 12.682], [5.216, 6.1, 6.362], [1.629, 1.094, 7.886], [9.581, 0.006, 14.381], [0.963, 3.523, 8.049], [3.524, 5.25, 14.468], [9.181, 7.318, 9.237], [5.567, 1.498, 12.576], [2.119, 2.005, 11.155], [6.762, 8.018, 10.924], [3.744, 5.676, 10.538], [4.1, 5.304, 12.917], [10.164, 9.149, 15.143], [6.573, 4.87, 8.455], [2.074, 9.091, 7.54], [5.162, 0.718, 13.991], [5.34, 0.912, 11.031], [9.322, 10.191, 12.824], [1.906, 1.332, 12.545], [8.028, 0.129, 11.951], [6.244, 4.941, 6.848], [4.938, 7.596, 6.89], [1.471, 7.997, 8.536], [6.199, 8.6, 7.162], [1.042, 6.544, 6.011], [1.518, 5.007, 5.728], [0.704, 3.779, 6.447], [9.576, 8.664, 20.744], [4.357, 4.531, 21.091], [6.093, 6.157, 23.053], [9.593, 3.634, 22.863], [6.299, 3.621, 20.763], [7.842, 5.042, 23.345], [7.838, 8.921, 24.799], [7.801, 10.014, 21.207], [6.092, 3.633, 22.861], [7.873, 4.821, 21.232], [2.592, 6.156, 23.054], [9.553, 10.182, 19.422], [4.342, 5.043, 23.345], [0.841, -0.206, 23.331], [7.845, 6.482, 24.865], [7.872, 2.329, 21.034], [9.591, 0.914, 23.045], [2.594, 7.307, 19.222], [4.372, 7.459, 21.054], [0.78, 2.35, 20.964], [2.402, 4.808, 19.298], [4.34, 8.922, 24.802], [4.342, 6.481, 24.868], [0.814, 4.848, 21.236], [6.089, 8.885, 22.849], [4.34, 3.668, 24.814], [9.592, 6.16, 23.043], [4.34, 1.226, 24.859], [9.592, 8.888, 22.847], [6.093, 7.632, 24.435], [4.926, 7.434, 16.654], [4.327, 10.044, 21.085], [2.592, 8.883, 22.848], [4.225, 6.058, 19.542], [9.549, 3.556, 20.698], [6.211, 4.819, 19.09], [4.714, 1.594, 17.065], [0.841, 5.042, 23.344], [9.592, 7.63, 24.43], [0.843, 3.668, 24.816], [0.841, 1.226, 24.862], [9.54, 2.21, 19.154], [2.592, 7.631, 24.436], [2.591, 0.909, 23.043], [9.691, 5.015, 19.228], [4.343, 0.559, 18.826], [9.592, 2.376, 24.443], [6.091, 2.375, 24.441], [7.858, 7.601, 20.328], [0.941, 0.886, 19.553], [7.84, 3.668, 24.817], [5.996, 8.58, 15.316], [2.59, 3.632, 22.86], [5.621, 7.448, 18.813], [0.793, 7.534, 21.084], [4.34, -0.207, 23.329], [0.837, 6.481, 24.865], [6.091, 0.909, 23.047], [7.743, 0.909, 19.595], [2.445, 3.492, 20.759], [7.841, 1.226, 24.863], [2.642, 8.736, 20.724], [0.892, 10.069, 21.164], [5.816, 2.09, 19.504], [10.063, 7.685, 18.8], [0.84, 8.921, 24.801], [0.871, 6.194, 19.612], [7.841, -0.204, 23.33], [4.142, 5.592, 17.556], [7.935, 0.605, 17.538], [6.035, 8.661, 20.627], [2.592, 2.375, 24.439], [9.605, 9.665, 17.218], [2.567, 1.966, 14.701], [8.027, 6.428, 18.336], [8.115, 7.118, 14.621], [7.058, 3.087, 16.359], [10.336, 1.305, 14.87], [9.298, 5.475, 12.942], [2.537, 10.025, 19.15], [9.585, 3.069, 16.588], [7.22, 1.382, 12.602], [9.007, 5.744, 16.793], [5.461, 3.939, 17.048], [8.052, -0.029, 15.054], [3.821, 6.699, 15.157], [6.093, 0.055, 15.92], [4.608, 9.53, 17.182], [1.344, 5.683, 12.015], [6.437, 6.06, 16.564], [6.14, 10.092, 19.228], [2.873, 1.982, 19.503], [0.573, 0.58, 17.526], [8.023, 8.344, 17.194]]}, "run_times": ["melt and quench of 2 cells with the learned potential PET-MAD, 64 runs (166 atoms): 2,533 to 7,048 s each on 4 vCPUs (AMD EPYC, Intel Xeon).", "r²SCAN relaxation, 128 runs (166 atoms): 292 to 1,799 s each on 16 vCPUs (AMD EPYC, Intel Xeon).", "HSE06 single point, 4 runs (166 atoms): 450 to 884 s each on 16 vCPUs (AMD EPYC, Intel Xeon)."]}